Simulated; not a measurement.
{"formula": "CrPd3Cu", "space_group": "C2/c", "property": "electric field gradients and quadrupole couplings", "method": {"name": "r²SCAN", "program": "our DFT code", "known_error": "In our tests on 74 crystals, none a known magnet or with a U, 83 quadrupole couplings lay typically 10% from the measured ones, but small ones can be far off, and in four salts with nearly degenerate d orbitals Fe's Mössbauer splittings were mostly 1.6 to 3 times too large."}, "notes": ["The gradients are for atoms at rest. Vzz is the tensor's principal value of largest size. A coupling is the size of eQVzz/h, for the isotope's tabulated quadrupole moment Q (Stone, IAEA, INDC(NDS)-0833, 2021). A site's number counts its element's sites in the structure's order.", "The gradients are those of the magnetic state, whose order, uneven filling of the orbitals or slight distortion can give a site a gradient or an asymmetry that the structure's symmetry forbids. Where it makes a site's atoms differ, the largest is given. An NQR line leaves out the hyperfine field of that order, which would split it.", "The remaining notes are on the crystal's structure and ground state.", "r²SCAN puts the magnetic metals Cr, Fe and Co too low in energy beside many of their compounds, so one that has been made can seem unstable, most of all where that element is among its competing phases.", "A non-collinear magnetic order, of which none was calculated, may be lower.", "r²SCAN can give a metal moments that are too large, or that the real one lacks, and can choose the wrong order."], "caution": "Some of these results are doubtful; see the notes after them.", "values": {"sites": {"Cr": {"Vzz_1e21_V_per_m2": 0.46, "asymmetry": 0.5, "isotope": "53Cr", "quadrupole_coupling_size_MHz": 1.67, "highest_NQR_line_MHz": 0.868}, "Pd1": {"Vzz_1e21_V_per_m2": 3.61, "asymmetry": 0.45, "isotope": "105Pd", "quadrupole_coupling_size_MHz": 57.6, "highest_NQR_line_MHz": 16.7}, "Pd2": {"Vzz_1e21_V_per_m2": 4.21, "asymmetry": 0.18, "isotope": "105Pd", "quadrupole_coupling_size_MHz": 67.3, "highest_NQR_line_MHz": 20.0}, "Pd3": {"Vzz_1e21_V_per_m2": -4.13, "asymmetry": 0.84, "isotope": "105Pd", "quadrupole_coupling_size_MHz": 65.9, "highest_NQR_line_MHz": 17.9}, "Cu": {"Vzz_1e21_V_per_m2": -2.0, "asymmetry": 0.45, "Vzz_axis": "at 44° to its shortest bond (to Pd)", "isotope": "63Cu", "quadrupole_coupling_size_MHz": 10.6, "highest_NQR_line_MHz": 5.49}}}, "structure": {"cell": {"a": 4.624, "b": 13.855, "c": 4.609, "beta": 106.33}, "sites": [["Cr", "4e", 0, 0.1505, 0.25], ["Pd", "4e", 0, 0.5534, 0.25], ["Pd", "4e", 0, 0.7497, 0.25], ["Pd", "4e", 0, 0.9454, 0.25], ["Cu", "4e", 0, 0.3518, 0.25]], "relaxed_in": "r²SCAN", "starting_structure": "a calculated one from the Alexandria database"}, "ground_state": {"method": "r²SCAN", "program": "our DFT code", "energy_above_hull_meV_per_atom": 23, "magnetic_order": "antiferromagnetic"}, "notes_on_the_results": {"notes": ["By Löwdin's projections, Cu's d orbitals hold 9.77 electrons, and dxy + dx²−y² − (dxz + dyz)/2 − dz² is −0.01, with z along the axis of Vzz. These counts move charge from anions to cations, so they compare only between sites with like neighbours, and to about 0.03 electron. A positive imbalance makes Vzz more positive, but uneven p orbitals, which aren't counted, often outweigh it.", "The gradient at Pd1, Pd2 and Pd3 is what is left of large parts that cancel. In our repeats of gradients over 0.3 × 10²¹ V/m² that passed our other checks, our DFT code's and VASP's sizes differed by over a quarter at 3 of 36 sites of Pd and 12 of 55 of Pt.", "At Cr, Pd1, Pd2 and Pd3, a coarser mesh of k-points may change the gradient by up to a quarter, or by 0.04 × 10²¹ V/m² where it is small.", "Where the asymmetry is near 1, Vzz's sign and axis say little."]}, "run_times": {"this_property": ["Our DFT code, r²SCAN single point with electric field gradients, 2 runs (10 atoms, spin-polarised): 2.9 min (1,600 k-points) and 5.5 min (2,700 k-points) on 16 vCPUs (AMD EPYC).", "Our DFT code, r²SCAN single point (10 atoms, 675 k-points, spin-polarised): 70 s on 16 vCPUs (AMD EPYC).", "Together these used 2.5 vCPU-hours."]}}